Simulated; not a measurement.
{"formula": "Ag2TeO3", "space_group": "P2_1/c", "property": "point defect", "of": {"defect": "Ag vacancy", "site": ["Ag", "4e", 0.2625, 0.7521, 0.8867]}, "method": {"name": "r²SCAN supercell at one k-point, searched from several starting structures in PBEsol, corrected for its size, and set against HSE06's band edges", "program": "VASP 6.6.1, with our DFT code for the band edges and the permittivity, and pydefect 0.10.1 for the correction", "known_error": "This sort of defect wasn't checked systematically, but donors' levels deeper than 0.1 eV were 0.4 eV from measured ones on average, and anion vacancies' 0.6 eV, and localised holes were up to 0.8 eV too deep; formation energies were 0.5 eV off for Schottky and Frenkel pairs, nearly all in halides, and a like calculation of neutral oxygen vacancies was 0.8 eV off."}, "notes": ["Charges from +1 to −1 were calculated, in a supercell of 96 atoms whose images lie 11.8 Å apart. There, at one mean-value k-point, away from Γ, VASP relaxed twelve defect structures with PBEsol, and then, with r²SCAN, the best at each charge that the defect held. A relaxation stops, often at its first step in the second functional, once it is predicted to gain under 4 meV more in the first or 8 meV in the second, and that gain is counted. One that runs out of steps may have up to 50 meV left. The size correction (after Kumagai and Oba) uses a static permittivity of 10.0 to 13.6 by axis. Of two sites it is on the one that is lowest at a charge of −1, by 0.13 eV in PBEsol. Its other charges were started only there, and on another site its levels may differ.", "The remaining notes are on the crystal's structure and ground state.", "r²SCAN puts Cu's and Ag's filled d levels too high, so such a compound's gap is typically 0.8 to 1.5 eV too narrow, and can close."], "caution": "Some of these results are doubtful; see the notes after them.", "structure": {"cell": {"a": 4.912, "b": 10.467, "c": 7.149, "beta": 93.43}, "sites": [["Ag", "4e", 0.2635, 0.0737, 0.3861], ["Ag", "4e", 0.2625, 0.7521, 0.8867], ["Te", "4e", 0.2427, 0.0978, 0.8642], ["O", "4e", 0.1409, 0.611, 0.6277], ["O", "4e", 0.2424, 0.531, 0.1799], ["O", "4e", 0.2753, 0.2377, 0.6997]], "relaxed_in": "r²SCAN", "starting_structure": "a measured one from the Crystallography Open Database"}, "values": {"host_band_gap_eV": 3.12, "stable_charges": [0, -1], "further_charges_may_be_stable": true, "transition_levels": [{"charges": "0/-1", "above_valence_band_eV": 0.61, "below_conduction_band_eV": 2.5, "kind": "hole localised at the defect"}], "formation_energy_with_fermi_level_at_valence_band_top_eV": {"0": 1.1, "-1": 1.71}, "formation_energy_with_fermi_level_in_mid_gap_eV": 0.15, "growth_for_these_energies": {"chemical_potentials_from_elements_at_0_K_eV": {"Ag": -0.01}, "in_equilibrium_with": ["the phases into which the crystal would decompose, in its place", "solid TeO₂ from the Materials Project", "solid Ag₁₃O₆Te (structure by analogy)", "solid AgTeO₃ from the Materials Project"]}, "unpaired_electrons": {"0": 1, "-1": 0}, "capture_of_a_carrier": {"charge_before": 0, "captures": "electron", "zero_phonon_line_eV": 2.5, "relaxation_energy_eV": 0.8, "mean_phonon_energy_meV": 38, "huang_rhys_factor": null, "classical_barrier_to_nonradiative_capture_eV": 0.9, "emission_peak_if_radiative_eV": 1.7, "emission_width_at_300_K_eV": 0.52}}, "ground_state": {"method": "r²SCAN", "program": "our DFT code", "energy_above_hull_meV_per_atom": 32, "magnetic_order": "none"}, "notes_on_the_results": {"notes": ["Aligned by the mean electrostatic potential, HSE06's valence-band top lies 0.80 eV below r²SCAN's, and its conduction-band bottom 0.32 eV above r²SCAN's, whose gap is 2.00 eV with the supercell's settings. These values leave out spin–orbit coupling, which narrows the ground state's gap by 0.03 eV. Unless it is said below, a deep level stays put while those edges move, so its depth changes by that edge's shift.", "At the level (0/−1) the hole is localised on a single Ag (one with 3 O neighbours). Its energy is taken from the orbital that it empties, in the distorted cell with that orbital filled, since r²SCAN would spread it out, and moves with the valence-band top from r²SCAN to HSE06. It isn't known whether the defect can turn positive, since no starting structure put a second hole into the first one's distortion.", "At a charge of −1, its 5 nearest O (at first 2.35 to 2.71 Å away) move by up to 0.3 Å outwards. At a charge of 0 the defect has the localised hole. 58% of its orbital is on one Ag, with 15% in all on two O nearby. The Ag's 3 bonds to O, of 2.30 to 2.42 Å, shorten by between 0.09 and 0.21 Å. The Ag moves 0.32 Å relative to those neighbours.", "By these energies the crystal can't form from O₂ at 1000 K and 1 bar (−1.10 eV for O), so, of the growths that its competing phases allow, the one that needs the least of that gas is taken, whether or not it is the best. These energies put the crystal 32 meV per atom above its competing phases of other formulas, so it is taken as level with them, which narrows the chemical potentials' range or fixes them.", "At a charge of 0 the defect can capture an electron from the conduction-band bottom, which frees 2.50 eV. The atoms then move, by 7.0 amu^½ Å in mass-weighted distance, and give 0.80 eV to phonons, so the emission peaks at 1.70 eV. Of that relaxation, 0.18 eV is the correction for the cell's size, mostly for the ions' polarisation beyond it. The motion and its forces are only those within the cell. By the forces that set off that motion, the phonons' mean energy is 38 meV, and so the Huang–Rhys factor is 21. That makes the band 0.41 eV wide at half its height in the cold, and 0.52 eV at 300 K. The two states' parabolas cross 0.90 eV up, which is the classical barrier to capture without light. Any error in HSE06's gap passes into these energies. Stiff modes rule the phonons' mean energy, and far softer ones the atoms' motion, so that Huang–Rhys factor can't be trusted. The electron is taken from its band's edge, though by this method it first traps itself in this crystal, by perhaps 0.23 eV, which would lower the zero-phonon line by as much. In our tests in GaN, this method's emission peaks were 0.15 to 0.9 eV too low.", "By this method a hole also traps itself in the perfect crystal, by 0.36 eV, so no more than the rest of its depth binds it to the defect.", "With the Fermi level at the valence-band top, the formation energy is 2.14 eV at a charge of +1. By these runs that charge is never stable, and in a larger cell the defect may not keep it.", "With the Fermi level less than 1.40 eV below the conduction-band bottom its energy is below zero, so it would form until it had pushed the Fermi level back.", "HSE06 often makes so wide a gap too narrow, by a few tenths of an eV or, in the widest, by over 2 eV, so levels may lie further from one edge or both than is given, and one just inside the true gap may be missed. The edges' error also passes into the formation energies of charged states, and of those with a shallow or localised carrier."]}, "run_times": {"this_property": ["Our DFT code, r²SCAN single point (24 atoms, 36 k-points): 12 s on 4 vCPUs (AMD EPYC 9R45).", "Our DFT code, HSE06 single point with band energies (24 atoms, 45 k-points, bands at 1 k-point): 5.6 min on 16 vCPUs (AMD EPYC).", "Our DFT code, r²SCAN single point with band energies (24 atoms, 72 k-points, bands at 4 k-points): 14 s on 16 vCPUs (AMD EPYC).", "Our DFT code, r²SCAN DFPT Γ-point phonons, permittivity and Born charges with their ground state (24 atoms, 48 k-points, further k-points of its own for the field's response): 2.0 min on 16 vCPUs (Intel Xeon).", "pydefect, finite-size charge corrections, 14 runs: 2 to 3 s each on 4 vCPUs (AMD EPYC), summing to 33 s.", "Its runs, timed or not, include those on the perfect crystal, and any on an element, but not those behind its hull of competing phases."]}}